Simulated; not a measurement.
{"formula": "Ca2Zr3O8", "space_group": "C2/m", "property": "point defect", "of": {"defect": "Ca vacancy"}, "method": {"name": "r²SCAN supercell at one k-point, searched from several starting structures in PBEsol, corrected for its size, and set against HSE06's band edges", "program": "VASP 6.6.1, with our DFT code for the band edges and the permittivity, and pydefect 0.10.1 for the correction", "known_error": "This sort of defect wasn't checked systematically, but donors' levels deeper than 0.1 eV were 0.4 eV from measured ones on average, and anion vacancies' 0.6 eV, and localised holes were up to 0.8 eV too deep; formation energies were 0.5 eV off for Schottky and Frenkel pairs, nearly all in halides, and a like calculation of neutral oxygen vacancies was 0.8 eV off."}, "notes": ["Charges from +4 to −2 were calculated, in a supercell of 65 atoms whose images lie 9.7 Å apart. There, at one mean-value k-point, away from Γ, VASP relaxed 47 defect structures with PBEsol, and then, with r²SCAN, the best at each charge that the defect held. A relaxation stops, often at its first step in the second functional, once it is predicted to gain under 4 meV more in the first or 8 meV in the second, and that gain is counted. One that runs out of steps may have up to 50 meV left. The size correction (after Kumagai and Oba) uses a static permittivity of 10.7 to 19.2 by axis.", "At a charge of 0 or above, the vacancy's holes can bond the anions around it in many ways. So further starting structures brought those anions together, or moved one towards the empty site. The most promising new structures, if any, were also relaxed in r²SCAN, and count where it finds them clearly lower. A still lower one isn't ruled out.", "The remaining notes are on the crystal's structure and ground state.", "The gap in r²SCAN is typically 20 to 30% too narrow, by our tests."], "caution": "Some of these results are doubtful; see the notes after them.", "values": {"host_band_gap_eV": 5.39, "stable_charges": [3, -1, -2], "further_charges_may_be_stable": true, "transition_levels": [{"charges": "+3/-1", "above_valence_band_eV": 1.15, "below_conduction_band_eV": 4.24}, {"charges": "-1/-2", "above_valence_band_eV": 1.45, "below_conduction_band_eV": 3.94, "kind": "hole localised at the defect"}], "formation_energy_with_fermi_level_at_valence_band_top_eV": {"+3": 1.55, "+2": 2.72, "+1": 4.17, "0": 5.47, "-1": 6.16, "-2": 7.61}, "formation_energy_with_fermi_level_in_mid_gap_eV": 2.22, "growth_for_these_energies": {"favours_the_defect": "most", "chemical_potentials_from_elements_at_0_K_eV": {"Ca": -5.63}, "in_equilibrium_with": ["the phases into which the crystal would decompose, in its place", "O₂ gas at 1000 K and 1 bar", "solid Ca₂Zr₇O₁₆ (structure by analogy)", "solid CaZrO₃ from the Materials Project"]}, "opposite_growth": {"chemical_potentials_from_elements_at_0_K_eV": {"Ca": -1.3}, "in_equilibrium_with": ["the phases into which the crystal would decompose, in its place", "solid Ca₂Zr₇O₁₆ (structure by analogy)", "solid CaZrO₃ from the Materials Project", "solid ZrO (structure by analogy)"], "adds_to_formation_energy_eV": 4.33}, "unpaired_electrons": {"+3": 1, "-1": 1, "-2": 0}, "capture_of_a_carrier": {"charge_before": -1, "captures": "electron", "zero_phonon_line_eV": 3.94, "relaxation_energy_eV": 1.48, "mean_phonon_energy_meV": 55, "huang_rhys_factor": 26.9, "classical_barrier_to_nonradiative_capture_eV": 1.02, "emission_peak_if_radiative_eV": 2.46, "emission_width_at_300_K_eV": 0.76}}, "structure": {"cell": {"a": 11.301, "b": 6.514, "c": 5.422, "beta": 111.2}, "sites": [["Ca", "4i", 0.2799, 0, 0.849], ["Zr", "2a", 0, 0, 0], ["Zr", "4h", 0, 0.2639, 0.5], ["O", "4i", 0.1017, 0, 0.4138], ["O", "4i", 0.3968, 0, 0.5687], ["O", "8j", 0.1109, 0.2185, 0.8974]], "relaxed_in": "r²SCAN", "starting_structure": "a calculated one from the Open Quantum Materials Database"}, "ground_state": {"method": "r²SCAN", "program": "our DFT code", "energy_above_hull_meV_per_atom": 59, "magnetic_order": "none"}, "notes_on_the_results": {"notes": ["Aligned by the mean electrostatic potential, HSE06's valence-band top lies 0.72 eV below r²SCAN's, and its conduction-band bottom 0.36 eV above r²SCAN's, whose gap is 4.32 eV with the supercell's settings. Unless it is said below, a deep level stays put while those edges move, so its depth changes by that edge's shift.", "The level (+3/−1) takes more than one electron at once (negative U), and there the charge +2 lies 0.01 eV higher, +1 lies 0.32 eV higher and 0 lies 0.46 eV higher. At the level (−1/−2) the hole is localised on a single O (one with 1 Ca and 2 Zr neighbours). Its energy is taken from the orbital that it empties, in the distorted cell with that orbital filled, since r²SCAN would spread it out, and moves with the valence-band top from r²SCAN to HSE06.", "At a charge of −2, its 6 nearest O (at first 2.35 to 2.49 Å away) move about 0.15 Å outwards. At a charge of +3, with one unpaired electron and 93% of the atoms' spin on three O, one O atom nearby moves 2.4 Å, into the empty site, and then has 2 O at 1.34 to 1.38 Å. At a charge of −1 the defect has the localised hole. 75% of its orbital is on one O, with 11% on another O nearby. The first O's 2 bonds to Zr, of 2.02 Å, lengthen by 0.17 Å, and its bond to Ca, of 2.37 Å, shortens by 0.01 Å.", "At a charge of 0 it or the atoms near it can rearrange, but the best such structure that was found misses being stable by 0.46 eV where it comes nearest: one O atom nearby moves 3.0 Å, into the empty site, and then has 1 O at 1.50 Å.", "These energies put the crystal 59 meV per atom above its competing phases of other formulas, so it is taken as level with them, which narrows the chemical potentials' range or fixes them.", "At a charge of −1 the defect can capture an electron from the conduction-band bottom, which frees 3.94 eV. The atoms then move, by 2.6 amu^½ Å in mass-weighted distance, and give 1.48 eV to phonons, so the emission peaks at 2.46 eV. Of that relaxation, 0.45 eV is the correction for the cell's size, mostly for the ions' polarisation beyond it. The motion and its forces are only those within the cell. By the forces that set off that motion, the phonons' mean energy is 55 meV, and so the Huang–Rhys factor is 27. That makes the band 0.67 eV wide at half its height in the cold, and 0.76 eV at 300 K. The two states' parabolas cross 1.0 eV up, which is the classical barrier to capture without light. Any error in HSE06's gap passes into these energies. Stiff modes rule the phonons' mean energy, so the Huang–Rhys factor is a lower bound. The electron is taken from its band's edge, though by this method it first traps itself in this crystal, by 0.31 eV, which would lower the zero-phonon line by as much. In our tests in GaN, this method's emission peaks were 0.15 to 0.9 eV too low.", "These further numbers aren't settled. A state at a charge of +4 isn't counted, since this method can't put a further, loosely held hole on the same footing as the trapped first one. If it is counted, then by r²SCAN's own states, at +4, +3, +2, +1, 0 and −2, without the trapped one, (+4/+3) lies 0.02 eV above the valence-band top.", "With the Fermi level at the valence-band top, Zr on Ca's site and a distant vacancy of Zr together cost 3.1 eV less, so there this vacancy may turn into such a pair. By this method a hole also traps itself in the perfect crystal, by 0.78 eV, so no more than the rest of its depth binds it to the defect.", "O₂ is taken as no richer than at 1000 K and 1 bar, and all else is at 0 K. With the Fermi level less than 1.59 eV below the conduction-band bottom its energy is below zero, so it would form until it had pushed the Fermi level back. No growth is in equilibrium with so unstable a crystal. Its own atoms' chemical potentials are on average 0.06 eV higher than those that are used, and one element's may be many times that, which would shift the formation energies, but not the levels.", "Only the nearest neighbours are listed, so longer bonds may be left out. HSE06 often makes so wide a gap too narrow, by a few tenths of an eV or, in the widest, by over 2 eV, so levels may lie further from one edge or both than is given, and one just inside the true gap may be missed. The edges' error also passes into the formation energies of charged states, and of those with a shallow or localised carrier.", "The remaining notes are on the crystal's structure and ground state.", "Learned potentials relaxed some other structures of this formula and put them higher, and DFT didn't calculate them, so one may still be lower."]}, "run_times": {"this_property": ["Our DFT code, r²SCAN single point (13 atoms, 60 k-points): 6 s on 4 vCPUs (Intel Xeon Platinum 8488C).", "Our DFT code, HSE06 single point with band energies (13 atoms, 30 k-points, bands at 6 k-points): 40 s on 16 vCPUs (AMD EPYC).", "Our DFT code, r²SCAN single point with band energies (13 atoms, 135 k-points, bands at 4 k-points): 13 s on 4 vCPUs (Intel Xeon 6975P-C).", "Our DFT code, r²SCAN DFPT Γ-point phonons, permittivity and Born charges with their ground state (13 atoms, 60 k-points, further k-points of its own for the field's response): 16 s on 16 vCPUs (AMD EPYC).", "pydefect, finite-size charge corrections, 50 runs: 1 to 5 s each on 4 vCPUs, summing to 2.0 min.", "Its runs, timed or not, include those on the perfect crystal, and any on an element, but not those behind its hull of competing phases."]}}